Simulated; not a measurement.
{"formula": "GdRe4Si2", "space_group": "Pnnm", "property": "magnetic ground state among collinear orders", "method": {"name": "r²SCAN", "program": "dft", "known_error": "On compounds whose moments are Gd's in our tests, it told rightly whether a magnet has a net moment or is an antiferromagnet in 74 of 88, and gave a net moment to 14 of the 68 antiferromagnets. Its competing phases and elements may have used one too. Put on one zero, their energies agreed within 0.13 meV per atom in nine of ten, but about one magnetic run in fifty ended in another state."}, "notes": ["The moments are spins alone, and a site's is that within a sphere whose radius is about 0.4 of its atom's shortest bond.", "The values with spin–orbit coupling rest on a further run, with no atom moved and the spins started along c. All the others leave it out.", "r²SCAN can choose the wrong magnetic order in a metal."], "caution": "Some of these results are doubtful; see the notes after them.", "structure": {"cell": {"a": 7.13, "b": 7.614, "c": 4.144}, "sites": [["Gd", "2a", 0, 0, 0], ["Re", "4g", 0.1541, 0.3946, 0], ["Re", "4g", 0.4193, 0.1598, 0], ["Si", "4g", 0.2763, 0.6952, 0]], "relaxed_in": "r²SCAN", "starting_structure": "a calculated one from the Materials Project"}, "values": {"magnetic_order": "antiferromagnetic", "kind_of_order_is_decided_in_this_method": false, "net_moment_μB_per_formula_unit": 0.0, "site_moments_μB": {"Gd": [7.05, -7.05]}, "with_spin_orbit": {"sizes_of_spin_moments_μB": {"Gd": 7.02}}, "without_it_on_the_same_k_points": {"sizes_of_spin_moments_μB": {"Gd": 7.05}}, "list_of_orders_from_another_structure_or_filling": [{"order": "spins opposed in all of the Gd–Gd pairs at 4.13 Å, half at 5.61 Å and all at 7.38 Å", "energy_meV_per_magnetic_atom": -1.3}, {"order": "the ground state's order (spins opposed in all of the Gd–Gd pairs at 4.13 Å, half at 5.61 Å and half at 7.38 Å)", "energy_meV_per_magnetic_atom": -0.9}, {"order": "spins opposed in none of the Gd–Gd pairs at 4.13 Å, all at 5.61 Å and none at 7.38 Å", "energy_meV_per_magnetic_atom": -0.3}, {"order": "spins opposed in none of the Gd–Gd pairs at 4.13 Å, half at 5.61 Å and half at 7.38 Å", "energy_meV_per_magnetic_atom": -0.2}, {"order": "parallel spins", "energy_meV_per_magnetic_atom": 0}]}, "ground_state": {"method": "r²SCAN", "program": "dft", "energy_above_hull_meV_per_atom": 0}, "notes_on_the_results": {"notes": ["By their coarse meshes of k-points, the list's energies can be several meV off.", "The runs in the list of orders had another structure, spin state or filling of the orbitals than the ground state, so their energies don't measure the coupling of its spins.", "The crystal's relaxation began in space group P4_2/mnm with 14 atoms in the primitive cell, and didn't keep that symmetry.", "The magnetic order is undecided, since the lowest states are too close to rank with confidence. One of them has a net moment of 7.1 μB per formula unit, and the values are for another. Spins are opposed in all of the Gd–Gd pairs at 4.14 Å and in half at 5.61 Å. The spins form alternating (011) layers, 3.6 Å apart. In the usual tetragonal axes of the undistorted crystal, they are (101) layers.", "This is the lowest state found from seven collinear starts. The list's distances and energies, per Gd, are from rougher runs with fewer k-points, on the structure to which parallel spins first relaxed. With the two compared states relaxed and with the full k-points, this state lies 2.4 meV per Gd below parallel spins. The order that is lowest in the list ends 92 meV per Gd above this one. It seems to lack the change of structure that this one has. So that difference may be no coupling of the spins, and the pattern of the opposed spins is in doubt. The list leaves out further states, from −0.1 up.", "Parallel spins gain 91 meV per Gd by a distortion that changes the crystal's symmetry, to which an opposed order led, and the comparison allows for that."]}}